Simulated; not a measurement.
{"series": "insertion in a surface bond, as the crystal changes (reaction: AlCH₃(g) + H* → AlH(CH₃)*; face: (0001); cover of the other sites: H)", "what_changes": "the crystal", "about": "These values are gathered from the members' own records, and the series may have further members that aren't given here. A pair of members is compared in the methods that have both. The methods disagree on it if two put it in opposite orders, each by more than any stated margin, and it's otherwise too close to tell if one is within that margin. Signs are counted likewise. A percentage is null where the mean size is within the margin. Agreement between methods doesn't show that they're right.", "quantities": [{"quantity": "the barrier from the lowest earlier minimum on the surface to the saddle, in eV", "methods_and_checks": [{"for": ["4H-SiC, at a surface Si atom"], "about": "Plane-wave PAW DFT on slabs in the DFT code, with no zero-point terms. A learned potential proposed the structures, r²SCAN+rVV10 converged them, and any other method is a single point on those. This sort of step hasn't been checked against measurements. Where 17 of our saddles' energies from the gas were set against experiments, mostly for small molecules on silicon and metals, r²SCAN+rVV10 was off by 0.38 eV on average (70% of their mean size), and too low in 16. On the same structures the error was 0.30 eV (55%) in rev-vdW-DF2, 0.28 eV (51%) in RPBE. RPBE has no dispersion term, so can put a state that dispersion binds, as it does a large adsorbed molecule, far too high. The methods' agreement is therefore also counted without it. A value “on a cluster” is a hybrid's on the slab, corrected to the named method on a cluster that is cut from it, and so isn't independent of that hybrid's."}, {"for": ["AlN, at a surface Al atom, with one top atom in four uncovered", "GaN, at a surface Ga atom, with one top atom in four uncovered", "InN, at a surface In atom, with one top atom in four uncovered"], "about": "Plane-wave PAW DFT on slabs in the DFT code, with no zero-point terms. A learned potential proposed the structures, r²SCAN+rVV10 converged them, and any other method is a single point on those. This sort of step hasn't been checked against measurements. Where 17 of our saddles' energies from the gas were set against experiments, mostly for small molecules on silicon and metals, r²SCAN+rVV10 was off by 0.38 eV on average (70% of their mean size), and too low in 16. On the same structures the error was 0.30 eV (55%) in rev-vdW-DF2, 0.28 eV (51%) in RPBE. RPBE has no dispersion term, so can put a state that dispersion binds, as it does a large adsorbed molecule, far too high. The methods' agreement is therefore also counted without it."}], "members": [{"member": "4H-SiC, at a surface Si atom", "r²SCAN+rVV10": 0.42, "CCSD(T) on a cluster": 0.7, "HSE06-D3(BJ)": 0.52, "rev-vdW-DF2": 0.49, "RPBE": 0.63, "ωB97M-V": 0.72}, {"member": "AlN, at a surface Al atom, with one top atom in four uncovered", "r²SCAN+rVV10": 1.44, "HSE06-D3(BJ)": 1.48, "rev-vdW-DF2": 1.37, "RPBE": 1.34, "ωB97M-V": 1.58}, {"member": "GaN, at a surface Ga atom, with one top atom in four uncovered", "note": "Its own record lists a doubt.", "r²SCAN+rVV10": 1.6, "HSE06-D3(BJ)": 1.63, "rev-vdW-DF2": 1.43, "RPBE": 1.36, "ωB97M-V": 1.8}, {"member": "InN, at a surface In atom, with one top atom in four uncovered", "note": "Its value was withheld."}], "agreement": {"margin": 0.03, "all methods but CCSD(T) on a cluster and RPBE": {"on_each_member's_sign": {"agree": 3, "disagree": 0}, "on_each_pair's_order": {"agree": 3, "disagree": 0}}, "all methods": {"on_each_member's_sign": {"agree": 3, "disagree": 0}, "on_each_pair's_order": {"agree": 2, "disagree": 0, "too_close_to_tell": 1}}, "HSE06-D3(BJ) against r²SCAN+rVV10": {"on_each_member's_sign": {"agree": 3, "disagree": 0}, "on_each_pair's_order": {"agree": 3, "disagree": 0}, "mean_difference": 0.0567, "mean_absolute_difference_as_percent_of_the_mean_size": 4.9, "mean_absolute_difference_in_changes_between_members_as_percent_of_their_mean_size": 5.9}, "rev-vdW-DF2 against r²SCAN+rVV10": {"on_each_member's_sign": {"agree": 3, "disagree": 0}, "on_each_pair's_order": {"agree": 3, "disagree": 0}, "mean_difference": -0.0567, "mean_absolute_difference_as_percent_of_the_mean_size": 9.0, "mean_absolute_difference_in_changes_between_members_as_percent_of_their_mean_size": 20.3}, "ωB97M-V against r²SCAN+rVV10": {"on_each_member's_sign": {"agree": 3, "disagree": 0}, "on_each_pair's_order": {"agree": 3, "disagree": 0}, "mean_difference": 0.213, "mean_absolute_difference_as_percent_of_the_mean_size": 18.5, "mean_absolute_difference_in_changes_between_members_as_percent_of_their_mean_size": 13.6}, "RPBE against r²SCAN+rVV10": {"on_each_member's_sign": {"agree": 3, "disagree": 0}, "on_each_pair's_order": {"agree": 2, "disagree": 0, "too_close_to_tell": 1}, "mean_difference": -0.0433, "mean_absolute_difference_as_percent_of_the_mean_size": 15.9, "mean_absolute_difference_in_changes_between_members_as_percent_of_their_mean_size": 38.1}}}, {"quantity": "the largest rise on the whole way from the reactants to the products, any desorption included, in eV", "methods_and_checks": [{"for": ["4H-SiC, at a surface Si atom"], "about": "Plane-wave PAW DFT on slabs in the DFT code, with no zero-point terms. A learned potential proposed the structures, r²SCAN+rVV10 converged them, and any other method is a single point on those. This sort of step hasn't been checked against measurements. Where 17 of our saddles' energies from the gas were set against experiments, mostly for small molecules on silicon and metals, r²SCAN+rVV10 was off by 0.38 eV on average (70% of their mean size), and too low in 16. On the same structures the error was 0.30 eV (55%) in rev-vdW-DF2, 0.28 eV (51%) in RPBE. RPBE has no dispersion term, so can put a state that dispersion binds, as it does a large adsorbed molecule, far too high. The methods' agreement is therefore also counted without it. A value “on a cluster” is a hybrid's on the slab, corrected to the named method on a cluster that is cut from it, and so isn't independent of that hybrid's."}, {"for": ["AlN, at a surface Al atom, with one top atom in four uncovered", "GaN, at a surface Ga atom, with one top atom in four uncovered", "InN, at a surface In atom, with one top atom in four uncovered"], "about": "Plane-wave PAW DFT on slabs in the DFT code, with no zero-point terms. A learned potential proposed the structures, r²SCAN+rVV10 converged them, and any other method is a single point on those. This sort of step hasn't been checked against measurements. Where 17 of our saddles' energies from the gas were set against experiments, mostly for small molecules on silicon and metals, r²SCAN+rVV10 was off by 0.38 eV on average (70% of their mean size), and too low in 16. On the same structures the error was 0.30 eV (55%) in rev-vdW-DF2, 0.28 eV (51%) in RPBE. RPBE has no dispersion term, so can put a state that dispersion binds, as it does a large adsorbed molecule, far too high. The methods' agreement is therefore also counted without it."}], "members": [{"member": "4H-SiC, at a surface Si atom", "r²SCAN+rVV10": 0.42, "CCSD(T) on a cluster": 0.7, "HSE06-D3(BJ)": 0.52, "rev-vdW-DF2": 0.49, "RPBE": 0.73, "ωB97M-V": 0.72}, {"member": "AlN, at a surface Al atom, with one top atom in four uncovered", "r²SCAN+rVV10": 1.44, "HSE06-D3(BJ)": 1.48, "rev-vdW-DF2": 1.37, "RPBE": 1.34, "ωB97M-V": 1.58}, {"member": "GaN, at a surface Ga atom, with one top atom in four uncovered", "note": "Its own record lists a doubt.", "r²SCAN+rVV10": 1.6, "HSE06-D3(BJ)": 1.63, "rev-vdW-DF2": 1.43, "RPBE": 1.36, "ωB97M-V": 1.8}, {"member": "InN, at a surface In atom, with one top atom in four uncovered", "note": "Its value was withheld."}], "agreement": {"margin": 0.03, "all methods but CCSD(T) on a cluster and RPBE": {"on_each_member's_sign": {"agree": 3, "disagree": 0}, "on_each_pair's_order": {"agree": 3, "disagree": 0}}, "all methods": {"on_each_member's_sign": {"agree": 3, "disagree": 0}, "on_each_pair's_order": {"agree": 2, "disagree": 0, "too_close_to_tell": 1}}, "HSE06-D3(BJ) against r²SCAN+rVV10": {"on_each_member's_sign": {"agree": 3, "disagree": 0}, "on_each_pair's_order": {"agree": 3, "disagree": 0}, "mean_difference": 0.0567, "mean_absolute_difference_as_percent_of_the_mean_size": 4.9, "mean_absolute_difference_in_changes_between_members_as_percent_of_their_mean_size": 5.9}, "rev-vdW-DF2 against r²SCAN+rVV10": {"on_each_member's_sign": {"agree": 3, "disagree": 0}, "on_each_pair's_order": {"agree": 3, "disagree": 0}, "mean_difference": -0.0567, "mean_absolute_difference_as_percent_of_the_mean_size": 9.0, "mean_absolute_difference_in_changes_between_members_as_percent_of_their_mean_size": 20.3}, "ωB97M-V against r²SCAN+rVV10": {"on_each_member's_sign": {"agree": 3, "disagree": 0}, "on_each_pair's_order": {"agree": 3, "disagree": 0}, "mean_difference": 0.213, "mean_absolute_difference_as_percent_of_the_mean_size": 18.5, "mean_absolute_difference_in_changes_between_members_as_percent_of_their_mean_size": 13.6}, "RPBE against r²SCAN+rVV10": {"on_each_member's_sign": {"agree": 3, "disagree": 0}, "on_each_pair's_order": {"agree": 2, "disagree": 0, "too_close_to_tell": 1}, "mean_difference": -0.01, "mean_absolute_difference_as_percent_of_the_mean_size": 18.8, "mean_absolute_difference_in_changes_between_members_as_percent_of_their_mean_size": 46.6}}}, {"quantity": "the saddle's energy from the gas, in eV", "methods_and_checks": [{"for": ["4H-SiC, at a surface Si atom"], "about": "Plane-wave PAW DFT on slabs in the DFT code, with no zero-point terms. A learned potential proposed the structures, r²SCAN+rVV10 converged them, and any other method is a single point on those. This sort of step hasn't been checked against measurements. Where 17 of our saddles' energies from the gas were set against experiments, mostly for small molecules on silicon and metals, r²SCAN+rVV10 was off by 0.38 eV on average (70% of their mean size), and too low in 16. On the same structures the error was 0.30 eV (55%) in rev-vdW-DF2, 0.28 eV (51%) in RPBE. RPBE has no dispersion term, so can put a state that dispersion binds, as it does a large adsorbed molecule, far too high. The methods' agreement is therefore also counted without it. A value “on a cluster” is a hybrid's on the slab, corrected to the named method on a cluster that is cut from it, and so isn't independent of that hybrid's."}, {"for": ["AlN, at a surface Al atom, with one top atom in four uncovered", "GaN, at a surface Ga atom, with one top atom in four uncovered", "InN, at a surface In atom, with one top atom in four uncovered"], "about": "Plane-wave PAW DFT on slabs in the DFT code, with no zero-point terms. A learned potential proposed the structures, r²SCAN+rVV10 converged them, and any other method is a single point on those. This sort of step hasn't been checked against measurements. Where 17 of our saddles' energies from the gas were set against experiments, mostly for small molecules on silicon and metals, r²SCAN+rVV10 was off by 0.38 eV on average (70% of their mean size), and too low in 16. On the same structures the error was 0.30 eV (55%) in rev-vdW-DF2, 0.28 eV (51%) in RPBE. RPBE has no dispersion term, so can put a state that dispersion binds, as it does a large adsorbed molecule, far too high. The methods' agreement is therefore also counted without it."}], "members": [{"member": "4H-SiC, at a surface Si atom", "r²SCAN+rVV10": 0.19, "CCSD(T) on a cluster": 0.46, "HSE06-D3(BJ)": 0.1, "rev-vdW-DF2": 0.25, "RPBE": 0.73, "ωB97M-V": 0.47}, {"member": "AlN, at a surface Al atom, with one top atom in four uncovered", "r²SCAN+rVV10": -1.88, "HSE06-D3(BJ)": -1.91, "rev-vdW-DF2": -1.58, "RPBE": -1.24, "ωB97M-V": -1.37}, {"member": "GaN, at a surface Ga atom, with one top atom in four uncovered", "note": "Its own record lists a doubt.", "r²SCAN+rVV10": -1.41, "HSE06-D3(BJ)": -1.4, "rev-vdW-DF2": -1.2, "RPBE": -0.83, "ωB97M-V": -0.86}, {"member": "InN, at a surface In atom, with one top atom in four uncovered", "note": "Its own record lists a doubt.", "r²SCAN+rVV10": -2.18, "HSE06-D3(BJ)": -2.06, "rev-vdW-DF2": -1.81, "RPBE": -1.09}], "agreement": {"margin": 0.03, "all methods but CCSD(T) on a cluster and RPBE": {"on_each_member's_sign": {"agree": 4, "disagree": 0}, "on_each_pair's_order": {"agree": 6, "disagree": 0}}, "all methods": {"on_each_member's_sign": {"agree": 4, "disagree": 0}, "on_each_pair's_order": {"agree": 5, "disagree": 1}}, "HSE06-D3(BJ) against r²SCAN+rVV10": {"on_each_member's_sign": {"agree": 4, "disagree": 0}, "on_each_pair's_order": {"agree": 6, "disagree": 0}, "mean_difference": 0.0025, "mean_absolute_difference_as_percent_of_the_mean_size": 4.4, "mean_absolute_difference_in_changes_between_members_as_percent_of_their_mean_size": 8.8}, "rev-vdW-DF2 against r²SCAN+rVV10": {"on_each_member's_sign": {"agree": 4, "disagree": 0}, "on_each_pair's_order": {"agree": 6, "disagree": 0}, "mean_difference": 0.235, "mean_absolute_difference_as_percent_of_the_mean_size": 16.6, "mean_absolute_difference_in_changes_between_members_as_percent_of_their_mean_size": 13.5}, "ωB97M-V against r²SCAN+rVV10": {"on_each_member's_sign": {"agree": 3, "disagree": 0}, "on_each_pair's_order": {"agree": 3, "disagree": 0}, "mean_difference": 0.447, "mean_absolute_difference_as_percent_of_the_mean_size": 38.5, "mean_absolute_difference_in_changes_between_members_as_percent_of_their_mean_size": 13.0}, "RPBE against r²SCAN+rVV10": {"on_each_member's_sign": {"agree": 4, "disagree": 0}, "on_each_pair's_order": {"agree": 5, "disagree": 1}, "mean_difference": 0.713, "mean_absolute_difference_as_percent_of_the_mean_size": 50.4, "mean_absolute_difference_in_changes_between_members_as_percent_of_their_mean_size": 22.6}}}, {"quantity": "the adsorption energy, in eV", "methods_and_checks": [{"for": ["4H-SiC, at a surface Si atom"], "about": "Plane-wave PAW DFT on slabs in the DFT code, with no zero-point terms. A learned potential proposed the structures, r²SCAN+rVV10 converged them, and any other method is a single point on those. This sort of step hasn't been checked against measurements. Where 17 of our saddles' energies from the gas were set against experiments, mostly for small molecules on silicon and metals, r²SCAN+rVV10 was off by 0.38 eV on average (70% of their mean size), and too low in 16. On the same structures the error was 0.30 eV (55%) in rev-vdW-DF2, 0.28 eV (51%) in RPBE. RPBE has no dispersion term, so can put a state that dispersion binds, as it does a large adsorbed molecule, far too high. The methods' agreement is therefore also counted without it. A value “on a cluster” is a hybrid's on the slab, corrected to the named method on a cluster that is cut from it, and so isn't independent of that hybrid's."}, {"for": ["AlN, at a surface Al atom, with one top atom in four uncovered", "GaN, at a surface Ga atom, with one top atom in four uncovered", "InN, at a surface In atom, with one top atom in four uncovered"], "about": "Plane-wave PAW DFT on slabs in the DFT code, with no zero-point terms. A learned potential proposed the structures, r²SCAN+rVV10 converged them, and any other method is a single point on those. This sort of step hasn't been checked against measurements. Where 17 of our saddles' energies from the gas were set against experiments, mostly for small molecules on silicon and metals, r²SCAN+rVV10 was off by 0.38 eV on average (70% of their mean size), and too low in 16. On the same structures the error was 0.30 eV (55%) in rev-vdW-DF2, 0.28 eV (51%) in RPBE. RPBE has no dispersion term, so can put a state that dispersion binds, as it does a large adsorbed molecule, far too high. The methods' agreement is therefore also counted without it."}], "members": [{"member": "4H-SiC, at a surface Si atom", "r²SCAN+rVV10": -0.23, "CCSD(T) on a cluster": -0.24, "HSE06-D3(BJ)": -0.42, "rev-vdW-DF2": -0.23, "RPBE": 0.1, "ωB97M-V": -0.25}, {"member": "AlN, at a surface Al atom, with one top atom in four uncovered", "r²SCAN+rVV10": -3.32, "HSE06-D3(BJ)": -3.39, "rev-vdW-DF2": -2.95, "RPBE": -2.58, "ωB97M-V": -2.95}, {"member": "GaN, at a surface Ga atom, with one top atom in four uncovered", "note": "Its own record lists a doubt.", "r²SCAN+rVV10": -3.02, "HSE06-D3(BJ)": -3.03, "rev-vdW-DF2": -2.63, "RPBE": -2.19, "ωB97M-V": -2.66}, {"member": "InN, at a surface In atom, with one top atom in four uncovered", "note": "Its value was withheld."}], "agreement": {"margin": 0.03, "all methods but CCSD(T) on a cluster and RPBE": {"on_each_member's_sign": {"agree": 3, "disagree": 0}, "on_each_pair's_order": {"agree": 3, "disagree": 0}}, "all methods": {"on_each_member's_sign": {"agree": 2, "disagree": 1}, "on_each_pair's_order": {"agree": 3, "disagree": 0}}, "HSE06-D3(BJ) against r²SCAN+rVV10": {"on_each_member's_sign": {"agree": 3, "disagree": 0}, "on_each_pair's_order": {"agree": 3, "disagree": 0}, "mean_difference": -0.09, "mean_absolute_difference_as_percent_of_the_mean_size": 4.1, "mean_absolute_difference_in_changes_between_members_as_percent_of_their_mean_size": 5.8}, "rev-vdW-DF2 against r²SCAN+rVV10": {"on_each_member's_sign": {"agree": 3, "disagree": 0}, "on_each_pair's_order": {"agree": 3, "disagree": 0}, "mean_difference": 0.253, "mean_absolute_difference_as_percent_of_the_mean_size": 11.6, "mean_absolute_difference_in_changes_between_members_as_percent_of_their_mean_size": 12.6}, "ωB97M-V against r²SCAN+rVV10": {"on_each_member's_sign": {"agree": 3, "disagree": 0}, "on_each_pair's_order": {"agree": 3, "disagree": 0}, "mean_difference": 0.237, "mean_absolute_difference_as_percent_of_the_mean_size": 11.4, "mean_absolute_difference_in_changes_between_members_as_percent_of_their_mean_size": 12.6}, "RPBE against r²SCAN+rVV10": {"on_each_member's_sign": {"agree": 2, "disagree": 1}, "on_each_pair's_order": {"agree": 3, "disagree": 0}, "mean_difference": 0.633, "mean_absolute_difference_as_percent_of_the_mean_size": 28.9, "mean_absolute_difference_in_changes_between_members_as_percent_of_their_mean_size": 16.2}}}, {"quantity": "the reaction energy, in eV", "methods_and_checks": [{"for": ["4H-SiC, at a surface Si atom"], "about": "Plane-wave PAW DFT on slabs in the DFT code, with no zero-point terms. A learned potential proposed the structures, r²SCAN+rVV10 converged them, and any other method is a single point on those. This sort of step hasn't been checked against measurements. Where 17 of our saddles' energies from the gas were set against experiments, mostly for small molecules on silicon and metals, r²SCAN+rVV10 was off by 0.38 eV on average (70% of their mean size), and too low in 16. On the same structures the error was 0.30 eV (55%) in rev-vdW-DF2, 0.28 eV (51%) in RPBE. RPBE has no dispersion term, so can put a state that dispersion binds, as it does a large adsorbed molecule, far too high. The methods' agreement is therefore also counted without it. A value “on a cluster” is a hybrid's on the slab, corrected to the named method on a cluster that is cut from it, and so isn't independent of that hybrid's."}, {"for": ["AlN, at a surface Al atom, with one top atom in four uncovered", "GaN, at a surface Ga atom, with one top atom in four uncovered", "InN, at a surface In atom, with one top atom in four uncovered"], "about": "Plane-wave PAW DFT on slabs in the DFT code, with no zero-point terms. A learned potential proposed the structures, r²SCAN+rVV10 converged them, and any other method is a single point on those. This sort of step hasn't been checked against measurements. Where 17 of our saddles' energies from the gas were set against experiments, mostly for small molecules on silicon and metals, r²SCAN+rVV10 was off by 0.38 eV on average (70% of their mean size), and too low in 16. On the same structures the error was 0.30 eV (55%) in rev-vdW-DF2, 0.28 eV (51%) in RPBE. RPBE has no dispersion term, so can put a state that dispersion binds, as it does a large adsorbed molecule, far too high. The methods' agreement is therefore also counted without it."}], "members": [{"member": "4H-SiC, at a surface Si atom", "r²SCAN+rVV10": -1.43, "CCSD(T) on a cluster": -1.28, "HSE06-D3(BJ)": -1.49, "rev-vdW-DF2": -1.21, "RPBE": -0.8, "ωB97M-V": -1.21}, {"member": "AlN, at a surface Al atom, with one top atom in four uncovered", "r²SCAN+rVV10": -3.01, "HSE06-D3(BJ)": -3.09, "rev-vdW-DF2": -2.6, "RPBE": -2.0, "ωB97M-V": -2.68}, {"member": "GaN, at a surface Ga atom, with one top atom in four uncovered", "note": "Its own record lists a doubt.", "r²SCAN+rVV10": -2.52, "HSE06-D3(BJ)": -2.54, "rev-vdW-DF2": -2.11, "RPBE": -1.42, "ωB97M-V": -2.23}, {"member": "InN, at a surface In atom, with one top atom in four uncovered", "note": "Its own record lists a doubt.", "r²SCAN+rVV10": -2.71, "HSE06-D3(BJ)": -2.66, "rev-vdW-DF2": -2.3, "RPBE": -1.74}], "agreement": {"margin": 0.03, "all methods but CCSD(T) on a cluster and RPBE": {"on_each_member's_sign": {"agree": 4, "disagree": 0}, "on_each_pair's_order": {"agree": 6, "disagree": 0}}, "all methods": {"on_each_member's_sign": {"agree": 4, "disagree": 0}, "on_each_pair's_order": {"agree": 6, "disagree": 0}}, "HSE06-D3(BJ) against r²SCAN+rVV10": {"on_each_member's_sign": {"agree": 4, "disagree": 0}, "on_each_pair's_order": {"agree": 6, "disagree": 0}, "mean_difference": -0.0275, "mean_absolute_difference_as_percent_of_the_mean_size": 2.2, "mean_absolute_difference_in_changes_between_members_as_percent_of_their_mean_size": 8.7}, "rev-vdW-DF2 against r²SCAN+rVV10": {"on_each_member's_sign": {"agree": 4, "disagree": 0}, "on_each_pair's_order": {"agree": 6, "disagree": 0}, "mean_difference": 0.362, "mean_absolute_difference_as_percent_of_the_mean_size": 15.0, "mean_absolute_difference_in_changes_between_members_as_percent_of_their_mean_size": 11.6}, "ωB97M-V against r²SCAN+rVV10": {"on_each_member's_sign": {"agree": 3, "disagree": 0}, "on_each_pair's_order": {"agree": 3, "disagree": 0}, "mean_difference": 0.28, "mean_absolute_difference_as_percent_of_the_mean_size": 12.1, "mean_absolute_difference_in_changes_between_members_as_percent_of_their_mean_size": 7.0}, "RPBE against r²SCAN+rVV10": {"on_each_member's_sign": {"agree": 4, "disagree": 0}, "on_each_pair's_order": {"agree": 6, "disagree": 0}, "mean_difference": 0.927, "mean_absolute_difference_as_percent_of_the_mean_size": 38.4, "mean_absolute_difference_in_changes_between_members_as_percent_of_their_mean_size": 29.4}}}]}